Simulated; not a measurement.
{"formula": "AgTaS3", "space_group": "P2_1/m", "property": "electric field gradients and quadrupole couplings", "method": {"name": "r²SCAN+rVV10", "program": "dft", "known_error": "In our tests on 74 crystals, 83 quadrupole couplings of various elements lay typically 10% from the measured ones, and within 25% four times in five, though small ones can be far off."}, "notes": ["The gradients are for atoms at rest. Vzz is the tensor's principal value of largest size. A coupling is the size of eQVzz/h, for the isotope's tabulated quadrupole moment Q (Stone, IAEA, INDC(NDS)-0833, 2021). A site's number counts its element's sites in the structure's order.", "Spin–orbit coupling is left out, which can move the gradients at and beside Ta. In our tests it moved some heavy elements' by next to nothing, and Bi's in Bi₂Se₃ by over half.", "The remaining notes are on the crystal's structure and ground state.", "r²SCAN+rVV10 puts Cu's and Ag's filled d levels too high, so such a compound's gap is typically 0.6 to 1.1 eV too narrow, and can close."], "caution": "Some of these results are doubtful; see the notes after them.", "values": {"sites": {"Ag": {"Vzz_1e21_V_per_m2": 13.3, "asymmetry": 0.99}, "Ta": {"Vzz_1e21_V_per_m2": 20.5, "asymmetry": 0.89, "isotope": "181Ta", "quadrupole_coupling_size_MHz": 1572, "highest_NQR_line_MHz": 308}, "S1": {"Vzz_1e21_V_per_m2": -4.36, "asymmetry": 0.77, "Vzz_axis": "at 58° to its shortest bond (to Ag)", "isotope": "33S", "quadrupole_coupling_size_MHz": 7.32, "highest_NQR_line_MHz": 4.01}, "S2": {"Vzz_1e21_V_per_m2": -2.92, "asymmetry": 0.88, "Vzz_axis": "along b", "isotope": "33S", "quadrupole_coupling_size_MHz": 4.9, "highest_NQR_line_MHz": 2.74}, "S3": {"Vzz_1e21_V_per_m2": -1.94, "asymmetry": 0.19, "Vzz_axis": "along c", "isotope": "33S", "quadrupole_coupling_size_MHz": 3.25, "highest_NQR_line_MHz": 1.64}}}, "structure": {"cell": {"a": 7.079, "b": 3.269, "c": 8.549, "beta": 102.12}, "sites": [["Ag", "2e", 0.0254, 0.25, 0.1618], ["Ta", "2e", 0.4052, 0.25, 0.7669], ["S", "2e", 0.3644, 0.25, 0.3], ["S", "2e", 0.6771, 0.25, 0.0321], ["S", "2e", 0.811, 0.25, 0.3915]], "relaxed_in": "r²SCAN+rVV10", "starting_structure": "a calculated one from the Alexandria database"}, "ground_state": {"method": "r²SCAN+rVV10", "program": "dft", "energy_above_hull_meV_per_atom": 54, "magnetic_order": "none"}, "notes_on_the_results": {"notes": ["By Löwdin's projections, S1's p orbital along the axis of Vzz holds 1.63 electrons, and the two across it 1.48 each on average; S2's p orbital along the axis of Vzz holds 1.53 electrons, and the two across it 1.51 each on average; S3's p orbital along the axis of Vzz holds 1.57 electrons, and the two across it 1.48 each on average. These counts move charge from anions to cations, so they compare only between sites with like neighbours, and to about 0.03 electron. In our tests an imbalance of under 0.2 electron followed the gradient poorly.", "Where the asymmetry is near 1, Vzz's sign and axis say little.", "The remaining notes are on the crystal's structure and ground state.", "The crystal's relaxation began in space group P-1 with 10 atoms in the primitive cell, and ended within 0.03 Å of the higher symmetry of space group P2_1/m.", "The crystal lies 54 meV per atom above another structure of this formula, a measured one (COD 1509528) in space group Cmcm."]}, "run_times": {"this_property": ["r²SCAN+rVV10 single point with electric field gradients (10 atoms, 216 k-points): 12 s on 16 vCPUs (Intel Xeon).", "r²SCAN+rVV10 single point (10 atoms, 216 k-points): 16 s on 16 vCPUs (Intel Xeon).", "Together these used 7.5 vCPU-minutes."]}}